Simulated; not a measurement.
{"formula": "Y3Sc2Sb3", "space_group": "P6_3/mcm", "property": "orbital make-up of the electronic states", "method": {"name": "r²SCAN+rVV10, with Löwdin's projections of the states", "program": "our DFT code", "known_error": "In our tests on 61 crystals, our DFT code and VASP agreed within 0.05 eV on a centre and 1 point on a share nine times in ten, but another choice of orbitals often changes a share by 10 to 60% of itself, and typically moves a centre by 0.1 eV, or by 0.3 for an early metal's d and 0.7 for a metal's p."}, "notes": ["Our DFT code projects the states on free atoms' orbitals, made orthogonal by Löwdin's method, and our own script averages over energy, so counts and shares are approximate.", "A shell's centre is the mean energy of the middle 80% of its filled states, over all its element's atoms, and its marks are the means around their 10% and 90% points. Its count includes its share of the bonds, so a formally empty shell has one too.", "Energies are from the Fermi level, and states are counted down to −17 eV. A shell may have gaps between its marks, so its centre is a mean and needn't be a level. Weight in a distant band can pull a mark far out, and the centre too.", "Densities of states are of both spins, and are converged to about 5%, except beside narrow peaks and in dips. Those at the Fermi level are averaged over about 0.1 eV, so beside a steep edge they take in its tail.", "The rest of the states lies in shells that aren't named, such as most elements' outer s, or in no orbital, as between the atoms. Most metals' empty p shells aren't projected on, so their neighbours' counts and shares take in part of that weight.", "The d shells of Y and Sc are wide enough to take in part of the neighbours' states, so their weight in the filled states and at the Fermi level can be too high.", "These states are calculated without spin–orbit coupling, which would split Sb 5p.", "The remaining notes are on the crystal's structure and ground state.", "r²SCAN+rVV10 can give a metal moments that are too large, or that the real one lacks, and can choose the wrong order."], "values": {"filled_shells": {"Y 4d": {"electrons_per_atom": 2.2, "centre_eV": -1.97, "lower_mark_eV": null, "upper_mark_eV": -0.3}, "Sc 3d": {"electrons_per_atom": 2.0, "centre_eV": -1.64, "lower_mark_eV": -5.3, "upper_mark_eV": -0.2}, "Sb 5s": {"electrons_per_atom": 1.5, "centre_eV": -10.05, "lower_mark_eV": -10.8, "upper_mark_eV": -8.2}, "Sb 5p": {"electrons_per_atom": 3.8, "centre_eV": -3.34, "lower_mark_eV": -4.9, "upper_mark_eV": -1.9}}, "states_at_the_fermi_level_per_eV_per_atom": 0.58, "mean_states_per_eV_per_atom_in_ranges_from_the_fermi_level": {"−1.5 to 0 eV": 0.51, "−0.3 to 0 eV": 0.69, "0 to 0.3 eV": 0.6, "0 to 1.5 eV": 0.78}, "shares_at_the_fermi_level_percent": {"Y 4d": 46, "Sc 3d": 41, "Sb 5p": 4, "the rest": 9}, "states_at_the_fermi_level_per_eV_per_atom_of_its_element": {"Y 4d": 0.71, "Sc 3d": 0.96, "Sb 5s": 0.005, "Sb 5p": 0.059}}, "structure": {"cell": {"a": 8.768, "c": 6.088}, "sites": [["Y", "6g", 0.2476, 0, 0.25], ["Sc", "4d", "1/3", "2/3", 0], ["Sb", "6g", 0.6065, 0, 0.25]], "relaxed_in": "r²SCAN+rVV10", "starting_structure": "a calculated one from the Alexandria database"}, "ground_state": {"method": "r²SCAN+rVV10", "program": "our DFT code", "energy_above_hull_meV_per_atom": 33, "magnetic_order": "ferromagnetic"}, "notes_on_the_results": {"notes": ["Part of Y 4d lies far down, among the s bands, which pull its lower mark down to −6.6 eV, so that isn't given as a value.", "Within 1.5 eV of the Fermi level the density of states, per eV and atom and averaged over about 0.1 eV, is highest (1.14) at +1.00 eV. Within 1.5 eV of the Fermi level it is lowest (0.048) at −1.30 eV."]}, "run_times": {"this_property": ["Our DFT code, r²SCAN+rVV10 single point with density of states (16 atoms, 150 k-points, 891-point k-mesh for the density of states, spin-polarised): 69 s on 16 vCPUs (AMD EPYC)."]}}